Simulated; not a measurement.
{"formula": "La3Al5O12", "space_group": "Ia-3d", "property": "lattice thermal conductivity", "of": {"temperature_K": 600}, "method": {"name": "the phonons' Boltzmann equation with three-phonon, four-phonon and isotope scattering, and wave-like tunnelling between branches, on forces from r²SCAN", "program": "The DFT code, phono3py 4.13 and FourPhonon 1.3, with our own scripts for the force constants", "known_error": "In our test of r²SCAN near 300 K on 44 crystals that are bonded in three dimensions, it lay typically 13% above single crystals' measured values and 50% above polycrystals', and one in ten was off by a factor of 2."}, "notes": ["The crystal is taken as perfectly ordered, and any mixing of its elements on one kind of site, as in a solid solution, would usually lower the conductivity, and greatly if their masses differ widely.", "The conductivity is a mean over directions, for the perfect lattice as it is at 0 K, whether or not that survives to this temperature.", "The force constants were fitted to the forces in 18 randomly displaced supercells, with Born charges found by perturbation theory with r²SCAN.", "The strongest bonds set the cubic forces' share, which says little of a loosely held atom.", "The carriers' medians are weighted by the heat that each mode carries, and that of the free path needn't be the product of the other two. These medians follow whichever modes still carry the heat, so more scattering can raise them.", "Branches are counted from the lowest at each wavevector.", "The phonons' mesh has 125 wavevectors, and a listed mode's share of the heat is that of all its equivalent wavevectors together. The modes nearest Γ also stand for the longer waves that the mesh misses, so their shares, and those of the lowest frequencies, depend on the mesh.", "Tunnelling between branches is in the conductivity, and is left out of the shares of the heat and of the medians.", "The grains' walls are taken to scatter every phonon.", "Wavevectors q are in the reciprocal axes of the conventional cell.", "The remaining notes are on the crystal's structure and ground state.", "The gap in r²SCAN is typically 20 to 30% too narrow, by our tests."], "values": {"conductivity_W_per_m_K": 4.2, "isotopically_pure_conductivity_W_per_m_K": 4.2, "conductivity_in_100_nm_grains_W_per_m_K": 2.8, "frequency_below_which_heat_is_carried_in_100_nm_grains_cm-1": {"50%": 58, "90%": 294}, "percent_of_heat_by_the_lowest_three_branches_in_100_nm_grains": 67, "lattice_thermal_diffusivity_mm2_per_s": 1.3, "isochoric_heat_capacity_MJ_per_m3_K": 3.17, "heat_carriers": {"median_free_path_nm": 75, "median_speed_km_per_s": 3.8, "median_lifetime_ps": 14, "percent_of_heat_capacity_that_carries_half_the_heat": 0.18}, "frequency_below_which_heat_is_carried_cm-1": {"50%": 55, "90%": 160}, "percent_of_heat_by_frequency_cm-1": {"0 to 50": 38, "50 to 100": 45, "100 to 150": 5, "150 to 200": 4, "200 to 250": 1, "250 to 300": 2, "300 to 350": 1, "over 350": 4}, "percent_of_heat_by_branch": {"1": 38, "2": 21, "3": 23, "4": 1, "5": 0, "6": 0, "7 to 240": 18}, "modes_that_carry_the_most_heat": [{"branch": 1, "at": "q = (1/5, 1/5, 0)", "equivalent_wavevectors": 12, "frequency_cm-1": 31, "speed_km_per_s": 3.9, "lifetime_ps": 57, "percent_of_heat": 22.1}, {"branch": 3, "at": "q = (1/5, 1/5, 0)", "equivalent_wavevectors": 12, "frequency_cm-1": 56, "speed_km_per_s": 7.0, "lifetime_ps": 16, "percent_of_heat": 19.4}, {"branch": 2, "at": "q = (1/5, 1/5, 0)", "equivalent_wavevectors": 12, "frequency_cm-1": 33, "speed_km_per_s": 4.3, "lifetime_ps": 18, "percent_of_heat": 8.3}, {"branch": 1, "at": "q = (2/5, 1/5, 1/5)", "equivalent_wavevectors": 24, "frequency_cm-1": 53, "speed_km_per_s": 3.6, "lifetime_ps": 11, "percent_of_heat": 5.4}, {"branch": 2, "at": "q = (2/5, 1/5, 1/5)", "equivalent_wavevectors": 24, "frequency_cm-1": 55, "speed_km_per_s": 3.7, "lifetime_ps": 8.8, "percent_of_heat": 4.5}, {"branch": 2, "at": "q = (2/5, 0, 0)", "equivalent_wavevectors": 6, "frequency_cm-1": 43, "speed_km_per_s": 3.7, "lifetime_ps": 27, "percent_of_heat": 3.9}, {"branch": 1, "at": "q = (2/5, 0, 0)", "equivalent_wavevectors": 6, "frequency_cm-1": 43, "speed_km_per_s": 3.7, "lifetime_ps": 27, "percent_of_heat": 3.9}, {"branch": 1, "at": "q = (3/5, 1/5, 0)", "equivalent_wavevectors": 24, "frequency_cm-1": 64, "speed_km_per_s": 3.0, "lifetime_ps": 10, "percent_of_heat": 3.1}], "heat_capacity_weighted_anharmonic_linewidth_percent_of_frequency": 3.2, "cubic_forces_at_classical_thermal_displacements_percent_of_harmonic": 19, "four_phonon_percent_of_heat_carrying_phonons_scattering": 6, "tunnelling_percent_of_conductivity": 28}, "structure": {"cell": {"a": 12.4}, "sites": [["La", "24c", 0.125, 0, 0.25], ["Al", "16a", 0, 0, 0], ["Al", "24d", 0.375, 0, 0.25], ["O", "96h", 0.0343, 0.0447, 0.6471]], "relaxed_in": "r²SCAN", "starting_structure": "a calculated one from the Materials Project"}, "ground_state": {"method": "r²SCAN", "program": "dft", "energy_above_hull_meV_per_atom": 70, "magnetic_order": "none"}, "notes_on_the_results": {"notes": ["The conductivity would be 5% higher without four-phonon scattering, and unchanged in the relaxation-time approximation.", "Our own correction for the longest sound waves, which phono3py's mesh samples poorly, gives 17% of the conductivity.", "Tunnelling isn't calculated again for the mean values without four-phonon scattering, with one isotope of each element and in grains, but is held at 1.2 W/(m K).", "By the fitted force constants, the lowest optical mode at Γ is 91 cm⁻¹, with 90% of its kinetic energy on La; and the lowest mode of the waves that double the cell, at N, is 70 cm⁻¹, moving the atoms mostly across the wavevector, with 73% of its kinetic energy on La, 16% on O and 11% on Al.", "A separate calculation of its harmonic spectrum, by frozen waves, found no imaginary mode at its own wavevectors."]}, "run_times": {"this_property": ["Drawing of randomly displaced supercells: 6 s on 4 vCPUs (AMD EPYC).", "r²SCAN single point, 22 runs: from 36 s (320 atoms, 1 k-point) to 2.2 min (400 atoms, 2 k-points) on 16 vCPUs, summing to 25 min.", "r²SCAN DFPT permittivity and Born charges with their ground state (80 atoms, 3×3×3 k-mesh, further k-points of its own for the field's response): 72 s on 16 vCPUs (AMD EPYC).", "phono3py and FourPhonon, phonon Boltzmann transport with three-phonon scattering and randomly sampled four-phonon processes, after a fit of force constants to given forces (80 atoms, 125 three-phonon q-points): 16 min on 16 vCPUs (AMD EPYC).", "Together these used 11 vCPU-hours."]}}